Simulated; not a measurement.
{"formula": "RbAgRuF6", "space_group": "P312", "property": "relaxed structure and formation energy", "method": {"name": "r²SCAN", "program": "dft", "known_error": "On oxides and halides in our tests, it missed measured formation enthalpies by 0.07 eV per atom and volumes by 1% on average. Its competing phases and elements may have used any of our builds. Put on one zero, their energies agreed within 0.13 meV per atom in nine of ten, but about one magnetic run in fifty ended in another state."}, "notes": ["A learned potential took the relaxation's first steps, and DFT finished it. No distortion of lower symmetry was looked for, except any that an order of spins or orbitals brings, so the crystal may be unstable against one.", "The hull is built from a list of measured and predicted phases of these elements, in the same method. Most of those were relaxed by a learned potential and then loosely by DFT, which in a few left the potential's cell as it was.", "In our tests the cohesive energies of 22 transition metals missed by 0.4 eV per atom on average, and a compound carries its elements' errors in proportion.", "The formation energy is relative to bcc Rb, fcc Ag, hcp Ru and F₂ molecules.", "Our list of phases has no other structure of this formula, so none was compared.", "The calculation leaves out spin–orbit coupling, which is strong on Ru, and can change or remove the moments, and with them the order and any gap.", "r²SCAN can choose the wrong magnetic order, or give one to a crystal that really has none."], "caution": "Some of these results are doubtful; see the notes after them.", "values": {"formation_energy_eV_per_atom": -2.103, "energy_above_hull_meV_per_atom": 33, "cohesive_energy_eV_per_atom": 3.79, "band_gap_eV": 0.58, "gap_is_direct": true, "least_direct_gap_eV": 0.58, "density_g_per_cm3": 3.94, "volume_Å3_per_atom": 19.12, "magnetic_order": "ferromagnetic", "kind_of_order_is_decided_in_this_method": false, "net_moment_μB_per_formula_unit": 2.0, "dimensions_of_bonding": 3, "is_polar": false, "nearest_neighbours_Å": {"Ru–F": 1.93, "Ag–F": 2.44, "Rb–F": 2.82}, "neighbours": {"Rb": "6 F at 2.82 Å [RbF₆ octahedron, angles 83 to 101°]", "Ag": "6 F at 2.44 Å", "Ru": "6 F at 1.93 Å [RuF₆ octahedron, angles 85 to 93°]", "F": "1 Ru at 1.93 Å, 1 Ag at 2.44 Å (Ru–F–Ag 105°) and 1 Rb at 2.82 Å"}, "shortest_distances_of_other_pairs_Å": {"Ag–Ru": 3.49}, "lowest_mixture_of_other_formulas": [{"formula": "Ag2RuF6", "space_group": "P4_2/mnm", "share_of_atoms": 0.5, "formation_energy_eV_per_atom": -1.669, "structure_is_from": "OQMD"}, {"formula": "Rb2RuF6", "space_group": "P-3m1", "share_of_atoms": 0.5, "formation_energy_eV_per_atom": -2.604, "structure_is_from": "OQMD"}], "energy_above_that_mixture_meV_per_atom": 33}, "structure": {"cell": {"a": 6.038, "c": 5.45}, "sites": [["Rb", "1a", 0, 0, 0], ["Ag", "1d", "1/3", "2/3", 0.5], ["Ru", "1f", "2/3", "1/3", 0.5], ["F", "6l", 0.4031, 0.0615, 0.6933]], "relaxed_in": "r²SCAN", "before_relaxation": {"source": "a calculated one from the Alexandria database", "space_group": "P312", "cell": {"a": 6.122, "c": 5.469}, "sites": [["Rb", "1a", 0, 0, 0], ["Ag", "1d", "1/3", "2/3", 0.5], ["Ru", "1f", "2/3", "1/3", 0.5], ["F", "6l", 0.4045, 0.0627, 0.6984]]}}, "notes_on_the_results": {"notes": ["Another state ties with parallel spins, which are shown by convention.", "The lowest orders that were compared lie within 1 meV per magnetic atom of each other, so in this method the crystal would order only below about 10 K, if at all, unless other pairs of spins couple more strongly.", "Through its 6 F, Ag shares edges with 3 Ru. Through its 6 F, Ru shares edges with 3 Ag. That count leaves out Rb.", "The magnetic order is undecided, since the lowest states are too close to rank with confidence.", "The band gap is direct, at a point near k = (0.33, 0.33, 0.42). Both edges of the gap belong to the minority spin. Here k is in the reciprocal axes of the conventional cell.", "Without a U, the gap in r²SCAN of a compound with moments on an open d shell can be several times too narrow."]}, "run_times": {"relaxation_and_ground_state": ["The learned potential PET-MAD, first guess at the structure, which DFT may not use (9 atoms): 10 s on 4 vCPUs (Intel Xeon).", "r²SCAN single point, 7 runs: from 10 s (9 atoms, 150 k-points, light settings) to 42 s (9 atoms, 288 k-points, spin-polarised) on 4 vCPUs (Intel Xeon), summing to 3.3 min.", "r²SCAN single point, 3 runs (18 atoms, spin-polarised): from 16 s (144 k-points) to 27 s (96 k-points, light settings) on 16 vCPUs (Intel Xeon), summing to 64 s.", "r²SCAN relaxation (9 atoms, 5×5×5 k-mesh, spin-polarised, 6 steps): 6 s on 16 vCPUs (AMD EPYC).", "r²SCAN single point with band energies (9 atoms, 288 k-points, bands at 98 k-points, spin-polarised): 27 s on 16 vCPUs (Intel Xeon).", "r²SCAN single point with band energies (9 atoms, 288 k-points, bands at 8 k-points, spin-polarised): 47 s on 4 vCPUs (Intel Xeon).", "Together these used 43 vCPU-minutes."]}}